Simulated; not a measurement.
{"formula": "AgZr4Se8", "space_group": "R-3m", "property": "plasma frequency and Fermi velocity", "method": {"name": "r²SCAN+rVV10", "program": "The DFT code and BoltzTraP2 26.3.1", "known_error": "In our tests on 28 metals, its plasma frequencies missed the measured ones by 13% in the median and were mostly too high, most of all in the magnets Fe and FeSn, at 1.7 and 2.6 times the measured."}, "notes": ["BoltzTraP2 interpolated the bands from 489 irreducible k-points. The sums over the Fermi surface are at 300 K, without spin–orbit coupling. The plasma frequency is Drude's, unscreened. All electrons are taken to have one mean free path λ, which isn't calculated. Correlations that make electrons heavier are left out."], "values": {"plasma_frequency_eV": 2.19, "rms_fermi_velocity_1e5_m_per_s": 3.47, "resistivity_times_mean_free_path_1e-16_ohm_m2": 36.8, "lowest_plasma_frequency_eV": 0.91, "highest_plasma_frequency_eV": 2.61, "resistivity_times_mean_free_path_along_best_axis_1e-16_ohm_m2": 26.3, "resistivity_times_mean_free_path_along_worst_axis_1e-16_ohm_m2": 186}, "structure": {"cell": {"a": 7.566, "c": 19.961}, "sites": [["Ag", "3a", 0, 0, 0], ["Zr", "3b", 0, 0, 0.5], ["Zr", "9d", 0.5, 0, 0.5], ["Se", "6c", 0, 0, 0.2461], ["Se", "18h", 0.1649, 0.8351, 0.5799]], "relaxed_in": "r²SCAN+rVV10", "starting_structure": "a calculated one from the Alexandria database"}, "ground_state": {"method": "r²SCAN+rVV10", "program": "dft", "energy_above_hull_meV_per_atom": 65, "magnetic_order": "none"}, "notes_on_the_results": {"notes": ["The plasma frequency is 2.61 eV in the ab plane and 0.91 along c, with a root mean square of 2.19. On their own k-mesh, these sums have 0.39 states per eV and atom at the Fermi level.", "The resistivity times λ is 26.3 × 10⁻¹⁶ Ω m² in the ab plane and 186 along c, with a harmonic mean of 36.8.", "The remaining notes are on the crystal's structure and ground state.", "The ground state's Fermi level lies about 0.4 eV above a gap of about 0.4 eV, with 1 electron between them for every 13 atoms."]}, "run_times": {"this_property": ["r²SCAN+rVV10 single point with band energies, 7 runs (13 atoms, 162 k-points): from 7 s (bands at 32 k-points) to 56 s (bands at 320 k-points) on 16 vCPUs, summing to 4.2 min.", "BoltzTraP2, band interpolation and Boltzmann transport, 4 runs (13 atoms, 3 bands): from 2 s (32 irreducible k-points) to 6 s (489 irreducible k-points) on 4 vCPUs (Intel Xeon), summing to 14 s.", "Together these used 68 vCPU-minutes."]}}